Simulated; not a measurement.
{"material": "amorphous Si₃N₄", "defect": "Be in place of Si", "method": "These results are calculated by density functional theory, in the hybrid HSE06 unless a key names another functional. The film is modelled by 6 periodic cells, with no surface, which were chosen from 32 for a low energy, a wide gap and few dangling bonds. First learned NEP potentials quenched them from the melt at about 20 K/ps and a chosen density, with springs against gas molecules, and the learned PET-MAD-S 1.6 annealed those. r²SCAN then aged each by keeping whichever of over 100 local disturbances lowered it, and r²SCAN+rVV10 relaxed it to zero stress. Plain r²SCAN then relaxed its atoms once more. Each site is a random Si atom of a cell. The film only relaxes about the defect, and isn't melted or annealed with it, so an impurity that was there during growth may be bonded otherwise. Our plane-wave PAW DFT code relaxed each charge at fixed volume and spin, first in r²SCAN (500 eV) from distorted starts and from the neighbouring charges' structures, and then in HSE06 (450 eV) from the best of those, at Γ. Spin–orbit coupling and zero-point motion are left out. Charged cells have Kumagai and Oba's correction, and vertical levels that of Gake et al., both in our own code, with the film's dielectric constants from perturbation theory in r²SCAN, at Γ in one to three of its cells.", "known_error": "In our tests, mostly on vacancies, H and main-group guests in oxides and nitrides, a site's thermodynamic level in HSE06 moved by 0.05 eV in VASP at the same structures (root mean square), by 0.2 in a cell four times as large, and by 0.2 with 60% more starts, which moved a mean of six sites by 0.1. Most hardly moved, and a few by 1 eV or more. Those starts moved HSE06's vertical levels by 0.4 eV, and formation energies in both HSE06 and r²SCAN by 0.2, apart from two sites in Si₃N₄. Where we compared them, HSE06's gaps of such cells lay from about 1.5 eV under measured ones (SiO₂ and AlN) to about 1 over (Nb₂O₅), so whether a level near an edge is in a real film's gap isn't settled.", "check_against_measurements": "We found no measured level of an identified defect in an amorphous nitride. In HSE06, eleven vertical levels in amorphous oxides were 0.9 eV from measured absorption, photoemission and detrapping energies (root mean square), which misses our bar of 0.6, though an absorption also has the attraction that these leave out. The error in a change was 1.2 eV, against 2.1 for predicting none. HSE06's thermodynamic levels in two silicate glasses failed against redox potentials in melts: under 80% of pairs were in order, and changes were worse than predicting none. A melt compensates each charge and these cells don't, and the errors follow the defect's charge, by about 1 eV for each unit.", "definitions": "A level is the Fermi level at which two relaxed charges are equal in energy, whatever barrier lies between them. A vertical level keeps the atoms of its first charge, and has no attraction between electron and hole. Each method's edges are its own highest filled and lowest empty levels of the same cell with nothing added. They can be tail states, and they and the film's own traps can lie on the miscoordinated atoms that a fast quench leaves. U is the level at which a charge gains an electron less that at which it loses one. It is given only at sites where every carrier is on or beside the defect, and the spin on the Be changes in both steps with no bond between anions made or broken, so its mean needn't be the difference of the mean levels. A carrier counts as spread if under about half of it lies in a sphere of 15 atoms' volume. So small a cell can't hold a shallow, hydrogen-like state. A state with no unpaired electron is spin-restricted. Each method has its own state of each charge, which is the lowest that it found, except that one with a spread carrier has to be 0.7 eV lower to count, and one with a carrier trapped elsewhere 0.5 eV. Charges that weren't tried can be lower, as the film itself can trap further carriers. A bond is any contact within 0.45 Å of the covalent radii's sum that no third atom bridges at over 80°. Formation energies have the Fermi level at the method's own valence edge, and exchange atoms with hcp Be and Si. They leave out what the glass itself gained, where undoing the defect shows a gain. If the Be held all the change, its formal valence would be the charge plus 4. An atom's spin or share is that in its Voronoi cell.", "charges_tried": ["0", "−1", "−2"], "site": "3 of 6", "place_angstrom": [6.28, 8.32, 7.52], "bonds_of_the_Si_that_was_there_in_r2scan": "N at 1.69, N at 1.77, N at 1.77, N at 1.78 Å", "the_host_cells_atoms_by_number_of_bonds_in_r2scan": {"N": {"2": 2, "3": 58, "4": 4}, "Si": {"4": 46, "5": 2}}, "structure_before_relaxing_made_from_the_r2scan_host": {"lattice_angstrom": [[10.363, -0.041, -0.136], [-0.044, 10.863, -0.003], [-0.137, -0.004, 10.615]], "positions_angstrom": {"N1": [3.04, 2.51, 8.43], "N2": [-0.09, 9.05, 1.24], "N3": [1.96, 9.87, 6.26], "N4": [-0.07, 11.38, 4.75], "N5": [0.28, 3.41, 8.57], "N6": [6.81, 1.57, 6.49], "N7": [0.49, 6.35, 8.91], "N8": [5.92, 7.85, 3.99], "N9": [4.31, 0.57, 6.84], "N10": [3.05, 3.86, 4.14], "N11": [4.93, 1.54, 4.39], "N12": [10.06, 4.34, 0.41], "N13": [9.51, 6.53, 1.94], "N14": [2.11, 1.58, 4.83], "N15": [7.26, 5.48, 0.38], "N16": [8.99, 7.84, 4.51], "N17": [4.69, 0.67, 9.92], "N18": [4.78, 9.0, 10.05], "N19": [0.64, 0.8, 7.42], "N20": [9.69, 5.72, 6.24], "N21": [2.15, 7.24, 5.91], "N22": [6.83, 2.34, 9.8], "N23": [4.6, 6.34, 0.4], "N24": [0.63, 3.12, 2.92], "N25": [9.13, 1.8, 0.97], "N26": [2.05, 4.66, 6.71], "N27": [8.69, 7.51, 9.84], "N28": [7.23, 5.23, 6.66], "N29": [8.1, 3.93, 2.38], "N30": [4.66, 8.51, 6.81], "N31": [4.69, 3.41, 6.43], "N32": [3.4, 6.92, 8.5], "N33": [0.88, 5.75, 4.14], "N34": [4.54, 5.79, 5.53], "N35": [4.69, 3.61, 0.44], "N36": [1.81, 2.39, 0.62], "N37": [10.05, 8.76, 7.19], "N38": [7.55, 8.2, 1.79], "N39": [2.55, 10.18, 0.77], "N40": [6.65, 3.65, 4.76], "N41": [8.69, -0.62, 2.88], "N42": [6.31, 1.79, 1.8], "N43": [3.6, 1.41, 2.37], "N44": [8.1, 1.71, 3.92], "N45": [7.56, 7.81, 6.54], "N46": [8.73, 0.95, 8.56], "N47": [0.87, 8.62, 3.64], "N48": [9.04, 2.95, 6.47], "N49": [3.75, 7.38, 2.89], "N50": [0.96, 0.48, 2.42], "N51": [7.62, 5.99, 4.08], "N52": [3.59, 9.48, 4.52], "N53": [2.67, 10.45, 8.66], "N54": [5.63, 10.14, 2.57], "N55": [8.56, 5.0, 8.76], "N56": [6.17, 7.05, 8.76], "N57": [2.23, 7.42, 0.35], "N58": [7.39, 10.55, 0.2], "N59": [5.56, 5.2, 2.7], "N60": [2.22, 4.71, 9.71], "N61": [8.18, 10.38, 5.86], "N62": [0.71, 9.08, 9.41], "N63": [2.53, 4.99, 1.76], "N64": [6.62, 9.94, 8.14], "Si65": [9.86, 1.98, 7.73], "Si66": [3.51, 10.14, 10.1], "Si67": [7.54, 6.21, 9.46], "Si68": [3.42, 2.16, 3.93], "Si69": [7.61, 0.29, 7.33], "Si70": [-0.07, 7.1, 3.56], "Si71": [3.61, 1.02, 8.36], "Si72": [1.25, 0.56, 5.87], "Si73": [4.93, 6.43, 3.76], "Si74": [5.98, 10.22, 9.72], "Si75": [1.0, 5.84, 5.91], "Si76": [5.22, 0.94, 2.8], "Si77": [3.81, 9.92, 6.21], "Si78": [7.52, 7.58, 3.44], "Si79": [2.05, 8.69, 4.9], "Si80": [8.7, 0.21, 4.36], "Si81": [7.75, 2.52, 5.39], "Si82": [1.98, 3.71, 8.28], "Si83": [2.07, 6.41, 9.5], "Si84": [8.74, 4.54, 7.14], "Si85": [10.15, 4.77, 9.37], "Si86": [2.92, 3.82, 0.46], "Si87": [9.01, 7.86, 0.9], "Si88": [2.27, 0.89, 1.43], "Si89": [0.0, 9.91, 2.71], "Si90": [6.99, 4.6, 3.44], "Si91": [5.61, 5.08, 0.93], "Si92": [0.8, 1.6, 3.7], "Si93": [5.21, 1.77, 6.05], "Si94": [1.71, 4.5, 3.22], "Si95": [7.26, 9.9, 1.81], "Si96": [1.07, 9.98, 7.97], "Si97": [3.63, 7.11, 6.8], "Si98": [0.2, 2.86, 1.2], "Si99": [5.88, 4.57, 6.0], "Si100": [3.42, 4.32, 5.73], "Si101": [7.94, 2.22, 2.23], "Si102": [5.66, 2.2, 0.15], "Si103": [3.22, 6.58, 1.46], "Si104": [8.75, 5.05, 1.27], "Si105": [8.83, 8.81, 6.04], "Si106": [4.71, 7.31, 9.63], "Si107": [1.38, 8.93, 0.37], "Si108": [10.0, 7.84, 8.69], "Si109": [8.15, 6.4, 5.68], "Si110": [8.03, 1.26, 10.16], "Si111": [4.7, 8.87, 3.36], "Be112": [6.28, 8.32, 7.52]}}, "gap_in_hse06_ev": 4.19, "gap_in_r2scan_ev": 3.3, "levels": [{"charges": "0/−1", "above_valence_edge_in_hse06_ev": 0.56, "below_conduction_edge_in_hse06_ev": 3.63, "above_valence_edge_in_r2scan_ev": 0.11, "notes_on_hse06": ["Here the spin changes on the atoms beside the Be, and hardly on the Be itself."]}, {"charges": "−1/−2", "above_valence_edge_in_hse06_ev": 0.91, "below_conduction_edge_in_hse06_ev": 3.27, "above_valence_edge_in_r2scan_ev": 0.56, "notes_on_hse06": ["Here the spin changes on the atoms beside the Be, and hardly on the Be itself."]}], "vertical_levels": [{"from_charge": "−1", "to_charge": "−2", "above_valence_edge_in_hse06_ev": 1.85, "below_conduction_edge_in_hse06_ev": 2.34}], "states_in_hse06": [{"charge": "0", "unpaired_electrons": 0, "carriers": "on or beside the defect", "lowest_of_the_charges_tried_at_fermi_levels": "below 0.56 eV", "formation_energy_in_r2scan_ev": 3.23, "bonds_of_the_added_Be": "N at 1.55, N at 1.68, N at 1.69 Å", "new_bonds_between_anions": ["N45–N64 at 1.47 Å"], "other_minima": [{"uncorrected_energy_over_this_in_hse06_ev": -0.41, "unpaired_electrons": 2, "carriers": "some trapped elsewhere in the film"}, {"uncorrected_energy_over_this_in_hse06_ev": 0.86, "unpaired_electrons": 0, "carriers": "some spread over the cell"}], "unpaired_electrons_tried_in_either_method": [0, 2], "starts": {"HSE06": 6, "r²SCAN": 17}, "largest_force_ev_per_angstrom": 0.046, "relaxed_positions_of_atoms_that_moved_over_0.15_angstrom": {"N4": [-0.04, 11.24, 4.66], "N6": [6.77, 1.88, 6.55], "N13": [9.63, 6.45, 1.75], "N16": [8.3, 8.11, 5.13], "N28": [7.32, 5.56, 6.51], "N33": [1.01, 5.66, 4.04], "N37": [9.92, 8.81, 7.29], "N40": [6.75, 3.86, 4.74], "N45": [7.15, 8.98, 7.62], "N46": [8.78, 1.14, 8.61], "N47": [0.66, 8.48, 3.75], "N51": [7.96, 6.13, 3.83], "N56": [6.03, 6.76, 8.7], "N61": [8.22, 10.73, 6.02], "N64": [6.63, 10.27, 8.12], "Si69": [7.58, 0.66, 7.42], "Si70": [0.26, 6.89, 3.18], "Si78": [7.44, 7.74, 3.62], "Si90": [7.11, 4.74, 3.38], "Si94": [1.79, 4.37, 3.17], "Si97": [3.51, 7.21, 6.87], "Si99": [5.92, 4.73, 5.96], "Si105": [8.44, 9.12, 6.52], "Si109": [8.39, 6.43, 5.45], "Be112": [5.94, 8.01, 7.58]}}, {"charge": "−1", "unpaired_electrons": 1, "carriers": "on or beside the defect", "lowest_of_the_charges_tried_at_fermi_levels": "above 0.56 eV and below 0.91 eV", "formation_energy_in_r2scan_ev": 3.35, "correction_included_in_hse06_ev": 0.31, "bonds_of_the_added_Be": "N at 1.75, N at 1.76, N at 1.77, N at 1.83 Å", "atoms_with_most_spin": [{"atom": "N45", "spin": 0.74, "from_the_added_atom_angstrom": 1.7, "bonds": "Si at 1.74, Be at 1.75, Si at 1.79 Å"}], "other_minima": [{"uncorrected_energy_over_this_in_hse06_ev": -0.35, "unpaired_electrons": 1, "carriers": "some trapped elsewhere in the film"}, {"uncorrected_energy_over_this_in_hse06_ev": 1.8, "unpaired_electrons": 1, "carriers": "some trapped elsewhere in the film"}], "unpaired_electrons_tried_in_either_method": [1], "starts": {"HSE06": 4, "r²SCAN": 8}, "largest_force_ev_per_angstrom": 0.02}, {"charge": "−2", "unpaired_electrons": 0, "lowest_of_the_charges_tried_at_fermi_levels": "above 0.91 eV", "formation_energy_in_r2scan_ev": 3.91, "correction_included_in_hse06_ev": 1.02, "bonds_of_the_added_Be": "N at 1.66, N at 1.80, N at 1.82, N at 1.87 Å", "unpaired_electrons_tried_in_either_method": [0], "starts": {"HSE06": 1, "r²SCAN": 7}, "largest_force_ev_per_angstrom": 0.031}]}